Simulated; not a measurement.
{"formula": "Tl3ErSc2Te6", "space_group": "C2/m", "property": "refractive index and optical absorption", "method": {"name": "r²SCAN+rVV10 by independent particles, moved to HSE06's gap, without excitons, local fields, phonons or spin–orbit coupling", "program": "our DFT code", "known_error": "We have no test with 4f electrons held in the core, and in our tests on 54 other crystals with direct gaps over 1.2 eV, it missed the refractive index measured below the gap by 3% on average."}, "notes": ["Coordinates of k are in the reciprocal axes of the conventional cell.", "The remaining notes are on the crystal's structure and ground state.", "Er is calculated as trivalent, with its 4f electrons held in the core, so their moment and levels are left out. Its PAW file is pslibrary's, regenerated with an added f projector that was set by agreement with VASP.", "Without spin–orbit coupling, a narrow gap in r²SCAN+rVV10 of a compound of Sb, Te, Hg or Tl can be too wide as well as too narrow."], "caution": "Some of these results are doubtful; see the notes after them.", "values": {"refractive_index_at_long_wavelengths": 3.15, "electronic_permittivity": 9.91, "refractive_index_at_589_nm": 3.88, "refractive_index_at_589_nm_by_polarisation": {"perpendicular to the ab plane": 3.82, "along b": 3.91, "along a": 3.91}, "birefringence_at_long_wavelengths": 0.109, "birefringence_at_589_nm": 0.086, "abbe_number": null, "onset_of_direct_absorption_at_1_per_μm_eV": 1.77, "onset_above_band_gap_eV": 1.1, "onset_of_direct_absorption_at_10_per_μm_eV": 2.29, "direct_absorption_at_589_nm_per_μm": 2.1, "efficiency_of_an_ideal_solar_cell_0.5_μm_thick_by_direct_absorption_percent": 8.2}, "structure": {"cell": {"a": 7.407, "b": 12.82, "c": 8.429, "beta": 107.01}, "sites": [["Tl", "2a", 0, 0, 0], ["Tl", "4g", 0, 0.3374, 0], ["Er", "2d", 0, 0.5, 0.5], ["Sc", "4h", 0, 0.1672, 0.5], ["Te", "4i", 0.2255, 0, 0.7051], ["Te", "8j", 0.2407, 0.3287, 0.7085]], "relaxed_in": "r²SCAN+rVV10", "starting_structure": "a calculated one from the Alexandria database"}, "ground_state": {"method": "r²SCAN+rVV10", "program": "our DFT code", "energy_above_hull_meV_per_atom": 3, "magnetic_order_without_4f_moments": "none"}, "notes_on_the_results": {"notes": ["Every transition is moved up by 0.37 eV, which makes the least direct gap 1.16 eV, as in HSE06. The band gap in HSE06 is 0.67 eV, and without phonons nothing is absorbed between the two.", "The transition across r²SCAN+rVV10's least direct gap, at the zone-boundary point k = (0, 0, 0.5), is forbidden or nearly so: its Kane energy 2|p|²/m is under 0.01 eV. The first transition at that point whose mean Kane energy is 1 eV or more lies 1.04 eV higher.", "Direct absorption that is under 1 per μm, but can still matter in a thick piece, begins at the least direct gap of 1.16 eV.", "Some polarisation reaches 1 per μm at 1.51 eV, and at 2.05 eV all of them do, a spread of 0.54 eV. The first polarisation lies perpendicular to the ab plane and the last along a, 89° apart.", "Up to 8 eV, the mean ε₂, smoothed by 0.1 eV, has a peak of 18 at 4.0 eV.", "Light of 589 nm lies above the direct gap, so the index there is the real part of a complex one, which we haven't tested and which can change fast with the wavelength. The mean index rises by 0.4052 from 656 to 486 nm, for an Abbe number of 7.1, which doesn't count, since the crystal absorbs at or near those wavelengths.", "Sunlight (AM1.5G) offers 61.1 mA/cm² above the band gap of 0.67 eV, of which a film 500 nm thick on a mirror, with no reflection at its front, absorbs 24.0 by direct transitions. With only the radiative loss of a perfect absorber with that gap, a film's efficiency would be 8.2%. With so indirect a gap a real film also absorbs with a phonon's help, as silicon does, and could be far more efficient.", "With Tl, spin–orbit coupling could lower the edge by anything from almost nothing to about 1.2 eV, and no value from this spectrum is corrected for that. If p, d or f levels of Tl and Te form a band edge, spin–orbit coupling mixes them, which can brighten a weak or forbidden transition, though not one that parity forbids, and can shrink the spread between polarisations. The 4f electrons of Er are held in the core, so every transition from or to them is missing, and the real crystal can absorb light below these onsets.", "Spin–orbit coupling, which is left out, may take much of so narrow a gap or invert it, which would make this spectrum's edge false.", "The onsets share the error of HSE06's gap. We have no test on a narrow gap among heavy atoms with 4f electrons in the core, and in our tests on 56 compounds of Tl, Pb or Bi, HSE06 without spin–orbit coupling missed the measured gap by 0.5 eV on average, and was usually too wide.", "The remaining notes are on the crystal's structure and ground state.", "A further run in VASP shows that spin–orbit coupling may open, close or invert a gap in the ground state."]}, "run_times": {"this_property": ["Our DFT code, HSE06 single point with band energies (12 atoms, 45 k-points, bands at 8 k-points): 5.9 min on 16 vCPUs (Intel Xeon).", "Our DFT code, r²SCAN+rVV10 single point with independent-particle optics (12 atoms, 100 k-points, 166 bands, k·p interpolation between the k-points): 62 s on 16 vCPUs (Intel Xeon).", "Our DFT code, r²SCAN+rVV10 single point with independent-particle optics (12 atoms, 100 k-points, 1 k-point for the optics, 35 empty bands): 13 s on 16 vCPUs (AMD EPYC).", "Together these used 1.9 vCPU-hours."]}}